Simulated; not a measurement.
{"formula": "Ba2Y(CO3)2F3", "space_group": "Pbcn", "property": "point defect", "of": {"defect": "F vacancy", "site": ["F", "4c", 0, 0.1003, 0.25]}, "method": {"name": "r²SCAN supercell at one k-point, searched from several starting structures in PBEsol, corrected for its size, and set against HSE06's band edges", "program": "VASP 6.6.1, with our DFT code for the band edges and the permittivity, and pydefect 0.10.1 for the correction", "known_error": "Seven anion vacancies' levels were 0.6 eV from measured ones on average; formation energies were 0.5 eV off for Schottky and Frenkel pairs, nearly all in halides, and a like calculation of neutral oxygen vacancies was 0.8 eV off."}, "notes": ["Charges from +1 to −3 were calculated, in a supercell of 112 atoms whose images lie 11.7 Å apart. There, at one mean-value k-point, away from Γ, VASP relaxed twelve defect structures with PBEsol, and then, with r²SCAN, the best at each charge that the defect held. A relaxation stops, often at its first step in the second functional, once it is predicted to gain under 4 meV more in the first or 8 meV in the second, and that gain is counted. One that runs out of steps may have up to 50 meV left. The size correction (after Kumagai and Oba) uses a static permittivity of 7.8 to 9.8 by axis. Of two sites it is on the one that is lowest at a charge of +1, by 0.59 eV in PBEsol. Its other charges were started only there, and on another site its levels may differ.", "The remaining notes are on the crystal's structure and ground state.", "The gap in r²SCAN is typically 20 to 30% too narrow, by our tests."], "caution": "Some of these results are doubtful; see the notes after them.", "structure": {"cell": {"a": 9.467, "b": 6.96, "c": 11.805}, "sites": [["Ba", "8d", 0.1203, 0.2382, 0.0711], ["Y", "4c", 0, 0.7726, 0.25], ["C", "8d", 0.1943, 0.4795, 0.3204], ["O", "8d", 0.0894, 0.4797, 0.8862], ["O", "8d", 0.1876, 0.4562, 0.7176], ["O", "8d", 0.202, 0.1197, 0.8552], ["F", "4c", 0, 0.1003, 0.25], ["F", "8d", 0.0941, 0.1504, 0.578]], "relaxed_in": "r²SCAN", "starting_structure": "a measured one from the Crystallography Open Database"}, "values": {"host_band_gap_eV": 7.36, "stable_charges": [1, 0, -1], "further_charges_may_be_stable": true, "transition_levels": [{"charges": "+1/0", "above_valence_band_eV": 5.29, "below_conduction_band_eV": 2.07}, {"charges": "0/-1", "above_valence_band_eV": 5.91, "below_conduction_band_eV": 1.46}], "formation_energy_with_fermi_level_at_valence_band_top_eV": {"+1": -2.68, "0": 2.61, "-1": 8.52}, "formation_energy_with_fermi_level_in_mid_gap_eV": 1.0, "growth_for_these_energies": {"favours_the_defect": "most", "chemical_potentials_from_elements_at_0_K_eV": {"F": -4.07}, "in_equilibrium_with": ["elemental C", "solid BaCO₃ from the Materials Project", "solid Ba₄Y₃F₁₇ from the Materials Project", "solid YOF from the Materials Project"]}, "opposite_growth": {"chemical_potentials_from_elements_at_0_K_eV": {"F": -2.78}, "in_equilibrium_with": ["O₂ gas at 1000 K and 1 bar", "solid BaCO₃ from the Materials Project", "solid Ba₄Y₃F₁₇ from the Materials Project", "solid CO₂ from the Materials Project"], "adds_to_formation_energy_eV": 1.29}, "unpaired_electrons": {"+1": 0, "0": 1, "-1": 0}, "capture_of_a_carrier": {"charge_before": 0, "captures": "hole", "zero_phonon_line_eV": 5.29, "relaxation_energy_eV": 1.16, "mean_phonon_energy_meV": 48, "huang_rhys_factor": 24.4, "classical_barrier_to_nonradiative_capture_eV": 3.66, "emission_peak_if_radiative_eV": 4.13, "emission_width_at_300_K_eV": 0.65}}, "ground_state": {"method": "r²SCAN", "program": "our DFT code", "energy_above_hull_meV_per_atom": 0, "magnetic_order": "none"}, "notes_on_the_results": {"notes": ["Aligned by the mean electrostatic potential, HSE06's valence-band top lies 0.88 eV below r²SCAN's, and its conduction-band bottom 0.44 eV above r²SCAN's, whose gap is 6.05 eV with the supercell's settings. Unless it is said below, a deep level stays put while those edges move, so its depth changes by that edge's shift.", "At a charge of +1, its nearest Y (at first 2.28 Å away) moves about 0.2 Å outwards, its 2 nearest Ba (at first 2.58 Å away) move about 0.1 Å outwards, and its 2 nearest O (at first 2.75 Å away) move about 0.5 Å inwards. At a charge of 0, with one unpaired electron and 49% of the atoms' spin on one Y, its nearest Y (at first 2.28 Å away) moves about 0.05 Å outwards, its 2 nearest Ba (at first 2.58 Å away) move by under 0.05 Å on average, and its 2 nearest O (at first 2.75 Å away) move about 0.1 Å inwards. At a charge of −1, its nearest Y (at first 2.28 Å away) moves about 0.2 Å outwards, its 2 nearest Ba (at first 2.58 Å away) move about 0.1 Å inwards, and its 2 nearest O (at first 2.75 Å away) move about 0.35 Å inwards. At a charge of −3, one O atom nearby moves 1.2 Å towards the site, and then has 1 C at 1.54 Å and 1 Y at 2.24 Å.", "At a charge of 0 the defect can capture a hole from the valence-band top, which frees 5.29 eV. The atoms then move, by 4.0 amu^½ Å in mass-weighted distance, and give 1.16 eV to phonons, so the emission peaks at 4.13 eV. Of that relaxation, 0.42 eV is the correction for the cell's size, mostly for the ions' polarisation beyond it. The motion and its forces are only those within the cell. By the forces that set off that motion, the phonons' mean energy is 48 meV, and so the Huang–Rhys factor is 24. That makes the band 0.56 eV wide at half its height in the cold, and 0.65 eV at 300 K. The two states' parabolas cross 3.7 eV up, which is the classical barrier to capture without light. Any error in HSE06's gap passes into these energies. Stiff modes rule the phonons' mean energy, so the Huang–Rhys factor is a lower bound. The hole is taken from its band's edge, though by this method it first traps itself in this crystal, by 1.07 eV, which would lower the zero-phonon line by as much. In our tests in GaN, this method's emission peaks were 0.15 to 0.9 eV too low.", "At a charge of −3 the defect has more electrons than its kind usually holds. The extra electrons may be trapped on the host's atoms beside it, and no run shows whether they would be lower if trapped far away.", "At a charge of −3, but for the move of the conduction-band bottom to HSE06's, electrons are bound hardly more deeply than in the perfect crystal, if at all, and may lie on the host. So that charge isn't counted. With the Fermi level at the conduction-band bottom, O on F's site and a distant vacancy of O together cost 1.3 eV less, so there this vacancy may turn into such a pair. Whether a charge more negative than −1 is stable isn't known, since that turns on an energy that this method can't give.", "These numbers aren't settled, and are only for information. With the Fermi level at the valence-band top, the formation energy came out at 14.94 eV at a charge of −2 and 21.14 eV at −3. Counted from the valence-band top, the runs put the level (−1/−3) at 6.31 eV.", "F₂ and O₂ are taken as no richer than at 1000 K and 1 bar, and all else is at 0 K. With the Fermi level less than 2.68 eV above the valence-band top its energy is below zero, so it would form until it had pushed the Fermi level back.", "By this method, the last electron at a charge of −1 is bound hardly more deeply, if at all, than one that traps itself in the perfect crystal, which gains 1.87 eV with its self-interaction avoided. So it may belong or pass to the host, and that charge may not be stable. Only the nearest neighbours are listed, so longer bonds may be left out. HSE06 often makes so wide a gap too narrow, by a few tenths of an eV or, in the widest, by over 2 eV, so levels may lie further from one edge or both than is given, and one just inside the true gap may be missed. The edges' error also passes into the formation energies of charged states, and of those with a shallow or localised carrier."]}, "run_times": {"this_property": ["Our DFT code, r²SCAN single point (56 atoms, 12 k-points): 17 s on 4 vCPUs (AMD EPYC 9R45).", "Our DFT code, HSE06 single point with band energies (56 atoms, 8 k-points, bands at 5 k-points): 6.5 min on 32 vCPUs (AMD EPYC).", "Our DFT code, r²SCAN single point with band energies (56 atoms, 45 k-points, bands at 4 k-points): 25 s on 16 vCPUs (AMD EPYC).", "Our DFT code, r²SCAN DFPT Γ-point phonons, permittivity and Born charges with their ground state (56 atoms, 12 k-points, further k-points of its own for the field's response): 4.3 min on 16 vCPUs (AMD EPYC).", "pydefect, finite-size charge corrections, 15 runs: 2 to 3 s each on 4 vCPUs, summing to 38 s.", "Its runs, timed or not, include those on the perfect crystal, and any on an element, but not those behind its hull of competing phases."]}}